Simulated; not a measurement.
{"formula": "Ca5Si2O8(CO3)", "space_group": "P2_1/c", "property": "band gap", "method": {"name": "HSE06, without phonons or spin–orbit coupling, but for the values that name the coupling", "program": "dft"}, "notes": ["Coordinates of k are in the reciprocal axes of the conventional cell."], "values": {"band_gap_eV": 6.39, "gap_type": "indirect, but nearly direct", "valence_top_at": "zone-boundary point k = (0, 0.5, 0)", "conduction_bottom_at": "Γ", "least_direct_gap_eV": 6.42, "least_direct_gap_at": "Γ", "band_gap_with_spin_orbit_eV": 6.39}, "structure": {"cell": {"a": 14.145, "b": 6.687, "c": 10.456, "beta": 101.35}, "sites": [["Ca", "4e", 0.0445, 0.0608, 0.2602], ["Ca", "4e", 0.111, 0.7418, 0.0323], ["Ca", "4e", 0.3262, 0.0082, 0.1333], ["Ca", "4e", 0.3308, 0.0086, 0.5458], ["Ca", "4e", 0.4264, 0.6599, 0.3595], ["Si", "4e", 0.1044, 0.2497, 0.0266], ["Si", "4e", 0.4434, 0.223, 0.3666], ["C", "4e", 0.2196, 0.6994, 0.3114], ["O", "4e", 0.0305, 0.1617, 0.8991], ["O", "4e", 0.0337, 0.1523, 0.6162], ["O", "4e", 0.1288, 0.7181, 0.2924], ["O", "4e", 0.1653, 0.0686, 0.1095], ["O", "4e", 0.17, 0.0766, 0.4769], ["O", "4e", 0.2638, 0.6974, 0.2141], ["O", "4e", 0.2703, 0.688, 0.4289], ["O", "4e", 0.3887, 0.1667, 0.7349], ["O", "4e", 0.4031, 0.505, 0.8607], ["O", "4e", 0.418, 0.1641, 0.9948], ["O", "4e", 0.4406, 0.7415, 0.1265]], "relaxed_in": "r²SCAN", "starting_structure": "a measured one from the Crystallography Open Database"}, "ground_state": {"method": "r²SCAN", "program": "dft", "energy_above_hull_meV_per_atom": 0, "band_gap_eV": 5.33, "magnetic_order": "none"}, "notes_on_the_results": {"notes": ["Spin–orbit coupling doesn't change the gap in r²SCAN on this structure, and so is taken not to change HSE06's."], "on_the_method": {"known_error": "In our tests on 19 crystals other than halides to which it gave over 6 eV, HSE06 missed the measured gap, mostly an edge of absorption, by 0.65 eV on average, and was usually too narrow."}}, "run_times": {"this_property": ["HSE06 single point with band energies (76 atoms, 9 k-points, bands at 7 k-points): 1.8 min on 32 vCPUs (AMD EPYC).", "r²SCAN+SOC single point with band energies (76 atoms, 12 k-points, with a search for the band edges over many further k-points): 2.0 min on 16 vCPUs (AMD EPYC).", "Together these used 90 vCPU-minutes.", "Of these, the runs added for a study of the band edges with spin–orbit coupling (methods run: r²SCAN+SOC) used 32 vCPU-minutes.", "A calculation may also rest on runs that weren't added for it."]}}